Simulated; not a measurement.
{"formula": "K6SBr2Cl2", "space_group": "C2/m", "property": "effective masses", "method": {"name": "r²SCAN+rVV10 without spin–orbit coupling or phonons, as the bare bands' conductivity masses, averaged over each edge's carriers at 300 K", "program": "The DFT code and BoltzTraP2 26.3.1", "known_error": "We have no test on bands as narrow as its holes', whose masses depend strongly on the functional, and whose real carriers often hop as small polarons, while in our tests the electrons' masses of 12 semiconductors were 8% off HSE06's."}, "notes": ["A carrier's mass is the harmonic mean over directions.", "The distance to the next band is the least at one k-point, among the states within 0.1 eV of the edge.", "A density-of-states mass gives the effective density of states at 300 K, and can lie under the conductivity mass where a band isn't parabolic.", "Values are capped at 50 mₑ. A heavier mass is only rough, and the interpolation's noise can make it far too light.", "Coordinates of k are in the reciprocal axes of the conventional cell.", "The remaining notes are on the crystal's structure and ground state.", "The gap in r²SCAN+rVV10 is typically 20 to 30% too narrow, by our tests."], "structure": {"cell": {"a": 7.926, "b": 13.602, "c": 7.936, "beta": 110.09}, "sites": [["K", "4i", 0.2299, 0, 0.7723], ["K", "8j", 0.2244, 0.1704, 0.2151], ["S", "2a", 0, 0, 0], ["Br", "4h", 0, 0.1763, 0.5], ["Cl", "4g", 0, 0.3425, 0]], "relaxed_in": "r²SCAN+rVV10", "starting_structure": "a calculated one from the Alexandria database"}, "values": {"electron_mass_mₑ": 0.58, "electron_masses_by_direction_mₑ": {"at 9° from the normal to the bc plane": 0.56, "across that direction": 0.59}, "electron_density_of_states_mass_mₑ": 0.56, "effective_density_of_conduction_states_at_300_K_per_cm3": 1.1e+19, "conduction_bottom_at": "Γ", "distance_to_the_next_conduction_band_eV": 2.17, "hole_mass_mₑ": "over 50", "hole_masses_by_direction_mₑ": {"at 5° from [10−1]": 32, "at 5° from [101]": "over 50", "along b": "over 50"}, "hole_density_of_states_mass_mₑ": 19, "effective_density_of_valence_states_at_300_K_per_cm3": 2.1e+21, "valence_top_at": "zone-boundary point k = (0, 1, 0)", "distance_to_the_next_valence_band_eV": 0.01}, "ground_state": {"method": "r²SCAN+rVV10", "program": "dft", "energy_above_hull_meV_per_atom": 64, "magnetic_order": "none"}, "notes_on_the_results": {"notes": ["The valence band comes within 0.02 eV of its top at Γ too.", "Holes, whose edge lies at the zone-boundary point k = (0, 1, 0): 32.2 mₑ at 5° from [10−1], 57 at 5° from [101] and 130 along b, with a harmonic mean of 53. Their band comes within 0.02 eV of that edge at Γ, where the gap counts as direct. Their density-of-states mass, with all bands and valleys, is 19.1 mₑ. At the edge's own wavevector, the next band lies 0.11 eV lower. Among the states within 0.1 eV of the edge, that vertical distance falls to about 0.01 eV."]}, "run_times": {"this_property": ["r²SCAN+rVV10 single point with band energies, 5 runs (11 atoms, 3×3×3 k-mesh): from 11 s (bands at 120 k-points) to 27 s (bands at 320 k-points) on 16 vCPUs (Intel Xeon), summing to 84 s.", "BoltzTraP2, band interpolation and Boltzmann transport (11 atoms, 4 bands, 232 irreducible k-points): 5 s on 4 vCPUs (AMD EPYC).", "Together these used 23 vCPU-minutes."]}}